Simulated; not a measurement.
{"formula": "MgPdAl3", "space_group": "Pnma", "property": "electric field gradients and quadrupole couplings", "method": {"name": "r²SCAN", "program": "our DFT code", "known_error": "In our tests on 74 crystals, 83 quadrupole couplings of various elements lay typically 10% from the measured ones, and within 25% four times in five, though small ones can be far off."}, "notes": ["The gradients are for atoms at rest. Vzz is the tensor's principal value of largest size. A coupling is the size of eQVzz/h, for the isotope's tabulated quadrupole moment Q (Stone, IAEA, INDC(NDS)-0833, 2021). A site's number counts its element's sites in the structure's order.", "The gradient at Pd is what is left of large parts that cancel. In our repeats of gradients over 0.3 × 10²¹ V/m² that passed our other checks, our DFT code's and VASP's sizes differed by over a quarter at 3 of 36 sites of Pd and 12 of 55 of Pt."], "caution": "Some of these results are doubtful; see the notes after them.", "values": {"sites": {"Mg": {"Vzz_1e21_V_per_m2": 1.22, "asymmetry": 0.12, "isotope": "25Mg", "quadrupole_coupling_size_MHz": 5.85, "highest_NQR_line_MHz": 1.75}, "Pd": {"Vzz_1e21_V_per_m2": -3.81, "asymmetry": 0.9, "isotope": "105Pd", "quadrupole_coupling_size_MHz": 60.8, "highest_NQR_line_MHz": 16.4}, "Al1": {"Vzz_1e21_V_per_m2": -0.6, "asymmetry": 0.32, "Vzz_axis": "towards a neighbouring Al", "isotope": "27Al", "quadrupole_coupling_size_MHz": 2.12, "highest_NQR_line_MHz": 0.623}, "Al2": {"Vzz_1e21_V_per_m2": 1.07, "asymmetry": 0.59, "Vzz_axis": "at 61° to its shortest bond (to Pd)", "isotope": "27Al", "quadrupole_coupling_size_MHz": 3.78, "highest_NQR_line_MHz": 1.07}, "Al3": {"Vzz_1e21_V_per_m2": -3.59, "asymmetry": 0.08, "Vzz_axis": "towards a neighbouring Pd", "isotope": "27Al", "quadrupole_coupling_size_MHz": 12.7, "highest_NQR_line_MHz": 3.81}}}, "structure": {"cell": {"a": 8.269, "b": 3.941, "c": 10.796}, "sites": [["Mg", "4c", 0.1567, 0.25, -0.0149], ["Pd", "4c", 0.1563, 0.25, 0.3714], ["Al", "4c", 0.0402, 0.25, 0.5884], ["Al", "4c", 0.3187, 0.25, 0.7151], ["Al", "4c", 0.4355, 0.25, 0.286]], "relaxed_in": "r²SCAN", "starting_structure": "a guess, made by putting other elements into a known structure and scaling its cell"}, "ground_state": {"method": "r²SCAN", "program": "our DFT code", "energy_above_hull_meV_per_atom": 61, "magnetic_order": "none"}, "notes_on_the_results": {"notes": ["By Löwdin's projections, Al1's p orbital along the axis of Vzz holds 0.83 electrons, and the two across it 0.77 each on average; Al2's p orbital along the axis of Vzz holds 0.89 electrons, and the two across it 0.77 each on average; Al3's p orbital along the axis of Vzz holds 0.94 electrons, and the two across it 0.76 each on average. These counts move charge from anions to cations, so they compare only between sites with like neighbours, and to about 0.03 electron. In our tests an imbalance of under 0.2 electron followed the gradient poorly.", "At Mg and Pd, a coarser mesh of k-points may change the gradient by up to a quarter, or by 0.04 × 10²¹ V/m² where it is small.", "Where the asymmetry is near 1, Vzz's sign and axis say little.", "The remaining notes are on the crystal's structure and ground state.", "The crystal's relaxation moved far from the starting structure."]}, "run_times": {"this_property": ["Our DFT code, r²SCAN single point with electric field gradients, 2 runs (20 atoms): 11 s (264 k-points) and 19 s (560 k-points) on 16 vCPUs (AMD EPYC).", "Our DFT code, r²SCAN single point (20 atoms, 264 k-points): 14 s on 16 vCPUs (AMD EPYC).", "Together these used 12 vCPU-minutes."]}}